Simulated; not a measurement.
{"formula": "Cs3IO5", "space_group": "Cmcm", "property": "Seebeck coefficient against doping and temperature", "of": {"carriers": "holes"}, "method": {"name": "Boltzmann equation at a constant relaxation time, on HSE06's bands with spin–orbit coupling, as our own script fitted them to its levels and r²SCAN's", "program": "The DFT code and BoltzTraP2 26.3.1", "known_error": "In our only tests with gaps over 1 eV in r²SCAN, on three oxides and TiCoSb, whose gaps reach 2.2 eV, it fell short of all 14 measured coefficients, typically by a third. Our checks add no k-points between the lines that a note describes, so a value can occasionally be off by several times what they show, above all where many bands cross near an edge, as in a supercell."}, "notes": ["Each mass is that of one parabolic band with as many holes and the same conductivity or Seebeck coefficient.", "The values without an axis are for grains of all orientations side by side.", "While one sign of carrier conducts, the coefficient depends on how the relaxation time changes with energy, and not on its length. The second set of values has scattering in proportion to the density of states, which in doped crystals missed measurements by more, nearly always falling short, and sometimes had the wrong sign.", "Doping only moves the Fermi level in the static crystal's bands, which is crude at 10²¹ per cm³. Phonon drag and polarons are left out, and whether the crystal can be so doped or so heated isn't calculated.", "The remaining notes are on the crystal's structure and ground state.", "The gap in r²SCAN is typically 20 to 30% too narrow, by our tests."], "caution": "Some of these results are doubtful; see the notes after them.", "values": {"net_doping_per_cm3": [1e+18, 1e+19, 1e+20, 1e+21], "seebeck_coefficient_microvolt_per_K": {"300 K": [804, 606, 407, 206], "600 K": [820, 621, 422, 219], "900 K": [829, 630, 432, 229]}, "seebeck_coefficient_with_scattering_by_density_of_states_microvolt_per_K": {"300 K": [834, 635, 437, 237], "600 K": [849, 650, 452, 248], "900 K": [855, 656, 457, 255]}, "seebeck_coefficient_by_axis_microvolt_per_K": {"a": {"300 K": [811, 613, 415, 221], "600 K": [855, 657, 458, 258], "900 K": [869, 670, 472, 271]}, "b": {"300 K": [798, 599, 400, 201], "600 K": [840, 642, 444, 244], "900 K": [873, 674, 476, 277]}, "c": {"300 K": [805, 606, 407, 204], "600 K": [813, 614, 415, 210], "900 K": [816, 618, 419, 214]}}, "conductivity_over_relaxation_time_1e18_per_ohm_m_s": {"300 K": [0.0011, 0.011, 0.11, 1.1], "600 K": [0.00087, 0.0087, 0.087, 0.83], "900 K": [0.0007, 0.007, 0.07, 0.67]}, "conductivity_over_relaxation_time_by_axis_1e18_per_ohm_m_s": {"a": {"300 K": [0.00028, 0.0028, 0.028, 0.26], "600 K": [0.00026, 0.0026, 0.026, 0.26], "900 K": [0.00025, 0.0025, 0.025, 0.25]}, "b": {"300 K": [0.00032, 0.0032, 0.032, 0.3], "600 K": [0.00026, 0.0026, 0.026, 0.25], "900 K": [0.00024, 0.0024, 0.024, 0.24]}, "c": {"300 K": [0.0028, 0.028, 0.28, 2.7], "600 K": [0.0021, 0.021, 0.21, 2.0], "900 K": [0.0016, 0.016, 0.16, 1.5]}}, "fermi_level_below_the_valence_band_top_eV": {"300 K": [-0.2, -0.14, -0.08, -0.02], "600 K": [-0.43, -0.31, -0.19, -0.06], "900 K": [-0.66, -0.49, -0.31, -0.12]}, "conductivity_mass_in_electron_masses": {"300 K": [25, 25, 25, 26], "600 K": [32, 32, 32, 34], "900 K": [40, 40, 40, 42]}, "seebeck_mass_in_electron_masses": {"300 K": [11, 11, 11, 10], "600 K": [6.3, 6.2, 6.2, 5.6], "900 K": [4.5, 4.5, 4.4, 4.1]}, "highest_power_factor_over_relaxation_time_1e10_W_per_m_K2_s": {"300 K": 4.6, "600 K": 4.0, "900 K": 3.5}, "doping_at_that_power_factor_per_cm3": {"300 K": 1e+21, "600 K": 1e+21, "900 K": 1e+21}, "seebeck_coefficient_at_that_power_factor_microvolt_per_K": {"300 K": 206, "600 K": 219, "900 K": 229}, "gap_of_these_bands_eV": 3.99}, "structure": {"cell": {"a": 9.696, "b": 8.817, "c": 9.321}, "sites": [["Cs", "4c", 0, 0.2008, 0.25], ["Cs", "8e", 0.2711, 0, 0], ["I", "4c", 0, 0.7415, 0.25], ["O", "4c", 0, 0.5339, 0.25], ["O", "8f", 0, 0.1685, 0.5722], ["O", "8g", 0.1921, 0.7481, 0.25]], "relaxed_in": "r²SCAN", "starting_structure": "a calculated one from the Materials Cloud three-dimensional crystals database, as copied in the data set Massive Atomic Diversity"}, "ground_state": {"method": "r²SCAN", "program": "dft", "energy_above_hull_meV_per_atom": 0, "magnetic_order": "none"}, "notes_on_the_results": {"notes": ["The holes are so heavy that they may hop rather than move in bands, which the calculation assumes.", "The bands are r²SCAN's, corrected by a fit to HSE06's own levels at 35 k-points. Near the edges the fit misses a point that is left out of it by about 1 meV, on average.", "The bands have a gap of 3.99 eV, against a gap of 2.81 eV in r²SCAN with spin–orbit coupling.", "Within 0.3 eV of their top, the valence bands have maxima at Γ (one valley), at the zone-boundary point k = (1, 0, 0.5) (one valley, 0.04 eV lower), at Γ (one valley, 0.21 eV lower) and at the zone-boundary point k = (0, 0, 0.5) (one valley, 0.28 eV lower). Here k is in the reciprocal axes of the conventional cell. Valleys with a barrier of under 15 meV between them count as one. Where two bands cross, the interpolation can make the crossing look like a valley.", "The sums count the calculated bands' states within 1.2 eV of the band edges, with BoltzTraP2's limit on the Fermi function's argument (fd._FD_XMAX) set to 60. For the second set, our script finds the mean squared velocity at each energy in bins of 0.005 meV, on up to eight randomly shifted k-meshes.", "BoltzTraP2 interpolated the bands from 262 k-points that symmetry leaves distinct, and misses further points near the edges by about 1 meV. The crystal's lattice planes lie up to 9.3 Å apart, so each k-point near a band edge was put on a line of 12 across the zone, at right angles to those planes. As a check, the sums were repeated with lines of half as many, and with a Fourier series that is smoother from one line to the next, each time with other random shifts. That changes the given tables of Seebeck coefficients and conductivities by 5% or less, with a coefficient's size taken as at least 86 μV/K and at most 500.", "The highest power factor is sought among the dopings of 10¹⁷ to 10²¹ per cm³ that give the coefficient the carriers' own sign, and leave the Fermi level within 0.5 eV of the gap. At 300, 600 and 900 K it is still rising at one of those limits."]}, "run_times": {"this_property": ["r²SCAN+SOC single point with band energies, 6 runs (18 atoms, 32 k-points): from 16 s (bands at 4 k-points) to 54 s (bands at 60 k-points) on 16 vCPUs (AMD EPYC), summing to 2.7 min.", "Gaussian-process model of a hybrid's correction to the bands, 3 runs: 2 s each on 4 vCPUs (AMD EPYC), summing to 6 s.", "HSE06+SOC single point with band energies, 2 runs (18 atoms, 8 k-points, light settings): 2.6 min (bands at 12 k-points) and 3.0 min (bands at 18 k-points) on 16 vCPUs (AMD EPYC).", "r²SCAN+SOC single point with band energies, 2 runs (18 atoms, 32 k-points): 76 s (bands at 88 k-points) and 1.7 min (bands at 89 k-points) on 16 vCPUs (Intel Xeon).", "BoltzTraP2, band interpolation and Boltzmann transport, 3 runs (18 atoms, 12 bands): from 12 s (262 irreducible k-points) to 18 s (162 irreducible k-points) on 4 vCPUs (AMD EPYC), summing to 45 s.", "BoltzTraP2, band interpolation and search for valleys (18 atoms, 12 bands, 91 irreducible k-points): 2 s on 4 vCPUs (AMD EPYC).", "Together these used 3.1 vCPU-hours."]}}